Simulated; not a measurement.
{"formula": "Li2RuTeO6", "space_group": "Pnn2", "property": "refractive index and optical absorption", "method": {"name": "r²SCAN by independent particles, moved to HSE06's gap, without excitons, local fields, phonons or spin–orbit coupling", "program": "dft", "known_error": "We have no test on magnets, and in our tests on 54 other crystals with direct gaps over 1.2 eV, it missed the refractive index measured below the gap by 3% on average."}, "notes": ["Spin–orbit coupling, which is left out, may change the gap and this spectrum.", "The onsets share the error of HSE06's gap. In our one test on a magnet of a 4d or 5d metal HSE06's gap was about 2 eV wider than the measured one, and in 44 magnetic insulators of 3d metals it missed by 0.7 eV on average.", "Coordinates of k are in the reciprocal axes of the conventional cell.", "The remaining notes are on the crystal's structure and ground state.", "The magnetic orders were compared without spin–orbit coupling, which is strong on Ru, and can change which is lowest.", "r²SCAN can choose the wrong magnetic order, or give one to a crystal that really has none."], "caution": "Some of these results are doubtful; see the notes after them.", "structure": {"cell": {"a": 4.838, "b": 5.17, "c": 8.36}, "sites": [["Li", "2a", 0, 0, 0], ["Li", "2b", 0, 0.5, 0.3937], ["Ru", "2a", 0, 0, 0.6018], ["Te", "2b", 0, 0.5, 0.7886], ["O", "4c", 0.204, 0.3337, 0.6131], ["O", "4c", 0.2062, 0.8232, 0.7758], ["O", "4c", 0.2458, 0.3386, 0.9423]], "relaxed_in": "r²SCAN", "starting_structure": "a calculated one from the Open Quantum Materials Database"}, "values": {"refractive_index_at_long_wavelengths": 2.43, "electronic_permittivity": 6.01, "refractive_index_at_589_nm": 2.61, "refractive_index_at_589_nm_by_polarisation": {"along a": 2.11, "along b": 3.06, "along c": 2.63}, "birefringence_at_long_wavelengths": 0.722, "birefringence_at_589_nm": 0.921, "abbe_number": null, "onset_of_direct_absorption_at_1_per_μm_eV": 1.77, "onset_above_band_gap_eV": 0.04, "onset_of_direct_absorption_at_10_per_μm_eV": 1.81, "direct_absorption_at_589_nm_per_μm": 30, "efficiency_of_an_ideal_solar_cell_0.5_μm_thick_by_direct_absorption_percent": 23.9}, "ground_state": {"method": "r²SCAN", "program": "dft", "energy_above_hull_meV_per_atom": 19, "magnetic_order": "ferromagnetic", "kind_of_order_is_decided_in_this_method": false}, "notes_on_the_results": {"notes": ["Every transition is moved up by 1.37 eV, which makes the least direct gap 1.77 eV, as in HSE06. The band gap in HSE06 is 1.73 eV, and without phonons nothing is absorbed between the two.", "The transition across r²SCAN's least direct gap, at a point near k = (0, 0.14, 0), is forbidden or nearly so: its Kane energy 2|p|²/m is under 0.01 eV. No transition at that point up to 3.0 eV higher has a mean Kane energy of 1 eV. But absorption is strong just above that gap, so the transition across the least direct gap doesn't describe the edge.", "The polarisations' onsets lie close together: their spread, from where one reaches 1 per μm to where all do, is 0.01 eV.", "Up to 9 eV, the mean ε₂, smoothed by 0.1 eV, has peaks of 8.4 at 2.0 eV, 4.0 at 4.7 eV and 5.5 at 7.7 eV.", "Light of 589 nm lies above the direct gap, so the index there is the real part of a complex one, which we haven't tested and which can change fast with the wavelength. The mean index doesn't rise from 656 nm to 486, where it is 3.34 and 1.58, so it has no Abbe number.", "The mean indices, the absorption, its onsets and the efficiency are from n and k averaged over the three principal polarisations, whose permittivities are the eigenvalues of the complex tensor. The electronic permittivity is the mean of those eigenvalues in the static limit, and so needn't be the mean index squared. At 589 nm the three polarisations have indices of 2.11, 2.75 and 2.96, and coefficients 4πk/λ of 12, 16 and 61 per μm. The principal polarisations aren't all linear here, so their indices differ from those of linear ones, which give the birefringence. The calculated state has less symmetry than the space group, so the principal polarisations aren't those that the space group singles out, and this spectrum is that of one domain. Where the polarisations differ much, a real film or powder can be far from their mean, depending on its grains' size and orientation.", "Sunlight (AM1.5G) offers 21.7 mA/cm² above the band gap of 1.73 eV, of which a film 500 nm thick on a mirror, with no reflection at its front, absorbs 18.3. With only the radiative loss of a perfect absorber with that gap, a film's efficiency would be 23.9%. That is as uncertain as the absorption near the edge.", "The shift exceeds the gap that it corrects, so the strength of the absorption near the edge is uncertain. Where that absorption is strong, the index is uncertain too, even at long wavelengths. In a magnet one shift for all transitions is crude, and those within an ion's own shell, which colour many such crystals, are missing. Its magnetic order, with its orbitals, has less symmetry than the given structure, and so adds to any difference between polarisations. Domains, or warmth, would average that part out. If p, d or f levels of Te form a band edge, spin–orbit coupling mixes them, which can brighten a weak or forbidden transition, though not one that parity forbids.", "The order of its orbitals, or a slight distortion, splits polarisations that the given structure makes alike, so the spread of the onsets is unsure, and the birefringence may owe something to that order.", "HSE06 can hold up moments and open a false gap in a compound of a 4d or 5d metal that is really a metal, as many ruthenates and molybdates are.", "The remaining notes are on the crystal's structure and ground state.", "The magnetic order is undecided, since an order that lay near or below parallel spins in rougher runs has no final run on this structure.", "A distortion to a lower symmetry strains the crystal by up to 0.8% and shifts atoms by up to 0.06 Å, which is averaged out in the structure that is given.", "Without a U, the gap in r²SCAN of a compound with moments on an open d shell can be several times too narrow."]}, "run_times": {"this_property": ["HSE06 single point with band energies (20 atoms, 48 k-points, bands at 8 k-points, spin-polarised): 1.9 min on 16 vCPUs (Intel Xeon).", "r²SCAN single point with independent-particle optics (20 atoms, 196 k-points, 98-point k-mesh for the optics, 137 bands, k·p interpolation between the k-points, spin-polarised): 60 s on 16 vCPUs (Intel Xeon).", "r²SCAN single point with independent-particle optics (20 atoms, 196 k-points, 1 k-point for the optics, 33 empty bands, spin-polarised): 47 s on 16 vCPUs (AMD EPYC).", "Together these used 59 vCPU-minutes."]}}